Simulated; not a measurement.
{"formula": "YMn3Ge2", "space_group": "C2/m", "property": "relaxed structure and formation energy", "method": {"name": "r²SCAN", "program": "dft", "known_error": "On magnetic metals in our tests, it missed measured formation enthalpies by 0.08 eV per atom and volumes by 2% on average. Its competing phases and elements may have used any of our builds. Put on one zero, their energies agreed within 0.13 meV per atom in nine of ten, but about one magnetic run in fifty ended in another state."}, "notes": ["A learned potential took the relaxation's first steps, and DFT finished it. No distortion of lower symmetry was looked for, except any that an order of spins or orbitals brings, so the crystal may be unstable against one.", "The hull is built from a list of measured and predicted phases of these elements, in the same method. Most of those were relaxed by a learned potential and then loosely by DFT, which in a few left the potential's cell as it was.", "In our tests the cohesive energies of 22 transition metals missed by 0.4 eV per atom on average, and a compound carries its elements' errors in proportion.", "The states at the Fermi level are averaged over about 0.1 eV.", "A label such as Mn1 counts that element's sites, in the structure's order.", "The formation energy is relative to hcp Y (ferromagnetic in r²SCAN, unlike the real metal; the moments lower that metal by about 40 meV per Y atom), antiferromagnetic δ-Mn (lower in r²SCAN than its usual form) and diamond Ge.", "Our list of phases has no other structure of this formula, so none was compared.", "A non-collinear magnetic order, of which none was calculated, may be lower.", "r²SCAN can give a metal moments that are too large, or that the real one lacks, and can choose the wrong order.", "r²SCAN's large moments on Mn made several metals' volumes over 5% too large in our tests."], "structure": {"cell": {"a": 15.073, "b": 4.043, "c": 7.644, "beta": 116.05}, "sites": [["Y", "4i", 0.1462, 0, 0.0604], ["Mn", "4i", 0.0496, 0, 0.3887], ["Mn", "4i", 0.3076, 0, 0.5404], ["Mn", "4i", 0.4101, 0, 0.3425], ["Ge", "4i", 0.2016, 0, 0.7273], ["Ge", "4i", 0.4812, 0, 0.8249]], "relaxed_in": "r²SCAN", "before_relaxation": {"source": "a calculated one from the Alexandria database", "space_group": "C2/m", "cell": {"a": 14.683, "b": 3.928, "c": 7.333, "beta": 115.4}, "sites": [["Y", "4i", 0.1439, 0, 0.0608], ["Mn", "4i", 0.0457, 0, 0.3984], ["Mn", "4i", 0.3072, 0, 0.5259], ["Mn", "4i", 0.4176, 0, 0.3728], ["Ge", "4i", 0.2002, 0, 0.7119], ["Ge", "4i", 0.4786, 0, 0.8127]]}}, "values": {"formation_energy_eV_per_atom": -0.465, "energy_above_hull_meV_per_atom": 25, "cohesive_energy_eV_per_atom": 4.06, "band_gap_eV": 0.0, "states_at_fermi_level_per_eV_per_atom": 0.68, "unenhanced_sommerfeld_coefficient_mJ_per_K2_per_mol_of_atoms": 1.6, "density_g_per_cm3": 6.33, "volume_Å3_per_atom": 17.44, "magnetic_order": "antiferromagnetic", "kind_of_order_is_decided_in_this_method": true, "net_moment_μB_per_formula_unit": 0.0, "dimensions_of_bonding": 3, "is_polar": false, "nearest_neighbours_Å": {"Ge–Ge": 2.48, "Mn–Ge": 2.48, "Mn–Mn": 2.56, "Y–Ge": 2.95}, "neighbours": {"Y": "7 Ge at 2.95 to 3.17 Å and 7 Mn at 3.40 to 3.47 Å", "Mn1": "3 Ge (2 at 2.51 and 1 at 2.60 Å), 7 Mn at 2.71 to 2.83 Å and 2 Y at 3.40 and 3.41 Å", "Mn2": "5 Mn (2 at 2.56, 1 at 2.59 and 2 at 2.83 Å), 4 Ge (1 at 2.56, 1 at 2.57 and 2 at 2.84 Å) and 3 Y (1 at 3.40 and 2 at 3.47 Å)", "Mn3": "3 Ge (1 at 2.48 and 2 at 2.53 Å), 6 Mn at 2.59 to 2.82 Å and 2 Y at 3.46 Å [1 more Ge at 3.36 Å]", "Ge1": "6 Mn at 2.53 to 2.84 Å and 3 Y (2 at 2.95 and 1 at 3.01 Å)", "Ge2": "1 Ge at 2.48 Å, 4 Mn (1 at 2.48, 2 at 2.51 and 1 at 2.56 Å) and 4 Y (2 at 3.09 and 2 at 3.17 Å)"}, "lowest_mixture_of_other_formulas": [{"formula": "YMn2Ge2", "space_group": "I4/mmm", "share_of_atoms": 0.833, "formation_energy_eV_per_atom": -0.588, "structure_is_from": "the Materials Project"}, {"formula": "Mn", "share_of_atoms": 0.167}], "energy_above_that_mixture_meV_per_atom": 25}, "run_times": {"relaxation_and_ground_state": ["The learned potential PET-OMat, first guess at the structure, which DFT may not use (12 atoms): 8 s on 4 vCPUs (AMD EPYC).", "r²SCAN single point (12 atoms, 48 k-points, spin-polarised): 34 s on 4 vCPUs (Intel Xeon).", "r²SCAN single point, 50 runs (spin-polarised): from 8 s (12 atoms, 200 k-points, light settings) to 69 s (24 atoms, 120 k-points, light settings) on 16 vCPUs, summing to 20 min.", "r²SCAN relaxation, 6 runs (spin-polarised): from 26 s to 2.0 min (both of those: 12 atoms, 200 k-points, 6 steps) on 16 vCPUs, summing to 5.5 min.", "r²SCAN single point with band energies (24 atoms, 240 k-points, bands at 183 k-points, spin-polarised): 97 s on 16 vCPUs (AMD EPYC).", "Together these used 7.2 vCPU-hours."]}}